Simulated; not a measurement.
{"formula": "YRu2RhC", "space_group": "P4/mmm", "property": "electric field gradients and quadrupole couplings", "method": {"name": "r²SCAN", "program": "dft", "known_error": "In our tests on 74 crystals, 83 quadrupole couplings of various elements lay typically 10% from the measured ones, and within 25% four times in five, though small ones can be far off."}, "notes": ["The gradients are for atoms at rest. Vzz is the tensor's principal value of largest size. A coupling is the size of eQVzz/h, for the isotope's tabulated quadrupole moment Q (Stone, IAEA, INDC(NDS)-0833, 2021)."], "caution": "Some of these results are doubtful; see the notes after them.", "structure": {"cell": {"a": 4.145, "c": 4.126}, "sites": [["Y", "1a", 0, 0, 0], ["Ru", "2e", 0, 0.5, 0.5], ["Rh", "1c", 0.5, 0.5, 0], ["C", "1d", 0.5, 0.5, 0.5]], "relaxed_in": "r²SCAN", "starting_structure": "a calculated one from the Alexandria database"}, "values": {"sites": {"Y": {"Vzz_1e21_V_per_m2": -0.71, "asymmetry": 0.0}, "Ru": {"Vzz_1e21_V_per_m2": 5.48, "asymmetry": 0.25, "Vzz_axis": "along c", "isotope": "101Ru", "quadrupole_coupling_size_MHz": 60.9, "highest_NQR_line_MHz": 18.1}, "Rh": {"Vzz_1e21_V_per_m2": null}, "C": {"Vzz_1e21_V_per_m2": 0.74, "asymmetry": 0.0}}}, "ground_state": {"method": "r²SCAN", "program": "dft", "energy_above_hull_meV_per_atom": 40, "magnetic_order": "none"}, "notes_on_the_results": {"notes": ["In 10²¹ V/m², Vzz comes out as −0.01 (asymmetry 0.00) at Rh. That isn't given as a value, since it changes much with the k-points.", "By Löwdin's projections, Ru's d orbitals hold 7.30 electrons, and dxy + dx²−y² − (dxz + dyz)/2 − dz² is −0.24, with z along the axis of Vzz. These counts move charge from anions to cations, so they compare only between sites with like neighbours, and to about 0.03 electron. A positive imbalance makes Vzz more positive, but uneven p orbitals, which aren't counted, often outweigh it.", "At Y and C, a coarser mesh of k-points may change the gradient by up to a quarter, or by 0.04 × 10²¹ V/m² where it is small."]}, "run_times": {"this_property": ["r²SCAN single point with electric field gradients, 2 runs (5 atoms): 13 s (2,592 k-points) and 21 s (5,488 k-points) on 4 vCPUs (AMD EPYC).", "r²SCAN single point (5 atoms, 1,152 k-points): 11 s on 4 vCPUs (AMD EPYC).", "Together these used 3.0 vCPU-minutes."]}}